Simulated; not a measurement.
{"formula": "AgSe4", "space_group": "P2_1/c", "property": "plasma frequency and Fermi velocity", "method": {"name": "r²SCAN+rVV10", "program": "The DFT code and BoltzTraP2 26.3.1", "known_error": "In our tests on 28 metals, its plasma frequencies missed the measured ones by 13% in the median and were mostly too high, most of all in the magnets Fe and FeSn, at 1.7 and 2.6 times the measured."}, "notes": ["BoltzTraP2 interpolated the bands from 1695 irreducible k-points. The sums over the Fermi surface are at 300 K, without spin–orbit coupling. The plasma frequency is Drude's, unscreened. All electrons are taken to have one mean free path λ, which isn't calculated. Correlations that make electrons heavier are left out."], "values": {"plasma_frequency_eV": 2.83, "rms_fermi_velocity_1e5_m_per_s": 5.81, "resistivity_times_mean_free_path_1e-16_ohm_m2": 36.7, "lowest_plasma_frequency_eV": 1.85, "highest_plasma_frequency_eV": 3.67, "resistivity_times_mean_free_path_along_best_axis_1e-16_ohm_m2": 23.6, "resistivity_times_mean_free_path_along_worst_axis_1e-16_ohm_m2": 74.9}, "structure": {"cell": {"a": 5.466, "b": 6.273, "c": 7.883, "beta": 113.75}, "sites": [["Ag", "2a", 0, 0, 0], ["Se", "4e", 0.2798, 0.1455, 0.5972], ["Se", "4e", 0.2838, 0.7069, 0.8123]], "relaxed_in": "r²SCAN+rVV10", "starting_structure": "a calculated one from the Alexandria database"}, "ground_state": {"method": "r²SCAN+rVV10", "program": "dft", "energy_above_hull_meV_per_atom": 93, "magnetic_order": "none"}, "notes_on_the_results": {"notes": ["The plasma frequency is 3.67 eV along b, 2.69 at 10° from [101] and 1.85 at 12° from [10−1], with a root mean square of 2.83. On their own k-mesh, these sums have 0.23 states per eV and atom at the Fermi level.", "The resistivity times λ is 23.6 × 10⁻¹⁶ Ω m² along b, 38.5 at 12° from [101] and 74.9 at 10° from [10−1], with a harmonic mean of 36.7."]}, "run_times": {"this_property": ["r²SCAN+rVV10 single point with band energies, 8 runs (10 atoms, 200 k-points): from 9 s (bands at 91 k-points) to 39 s (bands at 848 k-points) on 16 vCPUs, summing to 3.5 min.", "BoltzTraP2, band interpolation and Boltzmann transport, 4 runs (10 atoms, 3 bands): from 3 s (252 irreducible k-points) to 18 s (1,695 irreducible k-points) on 4 vCPUs (AMD EPYC), summing to 29 s.", "Together these used 58 vCPU-minutes."]}}